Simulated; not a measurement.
{"formula": "Ag2SnSe2S", "space_group": "Cmc2_1", "property": "point defect", "of": {"defect": "Sn on Ag's site"}, "method": {"name": "HSE06 supercell at one k-point, with the atoms held where r²SCAN+rVV10 left them after a search in PBEsol, and corrected for its size", "program": "VASP 6.6.1, with our DFT code for the band gap and the permittivities, and pydefect 0.10.1 for the correction", "known_error": "This sort of defect wasn't checked systematically, but donors' levels deeper than 0.1 eV were 0.3 eV from measured ones on average, and anion vacancies' 0.5 eV."}, "notes": ["Charges from +3 to +1 were calculated, in a supercell of 48 atoms whose images lie 10.0 Å apart. There, at one mean-value k-point, away from Γ, VASP relaxed twelve defect structures with PBEsol, and then, with r²SCAN+rVV10, the best at each charge that the defect held. A relaxation stops, often at its first step in the second functional, once it is predicted to gain under 4 meV more in the first or 8 meV in the second, and that gain is counted. One that runs out of steps may have up to 50 meV left. The size correction (after Kumagai and Oba) uses a static permittivity of 10.4 to 13.2 by axis, from our DFT code's perturbation theory with r²SCAN. That functional gives this crystal a direct gap of only 0.35 eV, so the permittivity is a rough one, from a coarse k-mesh that avoids the points of high symmetry.", "VASP then ran HSE06 on three of the defect's structures and on the perfect cell, with the atoms held. Those are the states that were stable in r²SCAN or might become so, and the hybrid hasn't tested any other charge. The valence-band top is the perfect cell's highest level, moved by r²SCAN's step from its k-point to the true top, and the gap of 0.8 eV is HSE06's by our DFT code. These values leave out spin–orbit coupling, which hardly changes the ground state's gap.", "A shallow level's depth isn't the hybrid's own, since the model takes its mass and permittivity from the study in r²SCAN.", "The remaining notes are on the crystal's structure and ground state.", "r²SCAN+rVV10 puts Cu's and Ag's filled d levels too high, so such a compound's gap is typically 0.6 to 1.1 eV too narrow, and can close."], "caution": "Some of these results are doubtful; see the notes after them.", "values": {"host_band_gap_eV": 0.81, "stable_charges": [1, 0], "further_charges_may_be_stable": true, "transition_levels": [{"charges": "+1/0", "above_valence_band_eV": 0.8, "below_conduction_band_eV": 0.01, "kind": "shallow donor"}]}, "structure": {"cell": {"a": 12.493, "b": 7.324, "c": 6.826}, "sites": [["Ag", "8b", 0.1465, 0.1598, 0], ["Sn", "4a", 0, 0.3315, 0.4779], ["Se", "8b", 0.1699, 0.178, 0.3801], ["S", "4a", 0, 0.3517, 0.8466]], "relaxed_in": "r²SCAN+rVV10", "starting_structure": "a calculated one from the Alexandria database"}, "ground_state": {"method": "r²SCAN+rVV10", "program": "our DFT code", "energy_above_hull_meV_per_atom": 39, "magnetic_order": "none"}, "notes_on_the_results": {"notes": ["As the Fermi level rises through the gap, the defect's charge goes from +1 to 0. (+1/0) is shallow: no supercell had that charge, and a hydrogen-like model with a calculated band mass of 0.1 free-electron masses binds it by roughly 0.011 eV. No negative state was found to be stable in the gap.", "Counting from the valence-band top, the study from r²SCAN+rVV10's energies, in the same gap, has (+2/+1) at 0.01 eV; (+1/0) shallow, about 0.011 eV from the conduction-band bottom by a hydrogen-like model.", "At a charge of +1, it has 4 Se at 2.71 to 3.27 Å and 2 Ag at 3.07 to 3.22 Å, where Ag had 1 S at 2.53 Å and 3 Se at 2.61 to 2.71 Å (of which 1 S is now 4.27 Å away), and lies 2.0 Å off the site.", "No run was made at a charge of 0, so a deeper state there isn't ruled out. No run was made at a negative charge, since the search stops where PBEsol shows no level of the defect's own for more electrons, so such a state isn't ruled out.", "At a charge of +1 it has moved so far that it is really an interstitial beside a vacancy. With so narrow a gap in r²SCAN the bands are far from parabolic, so the band mass is rough, and so is a shallow level's depth. Only the nearest neighbours are listed, so longer bonds may be left out."]}, "run_times": {"this_property": ["Our DFT code, r²SCAN single point, 2 runs (12 atoms): 26 s (36 k-points) and 39 s (120 k-points) on 4 vCPUs (Intel Xeon).", "Our DFT code, r²SCAN single point with band energies (12 atoms, 72 k-points, bands at 84 k-points): 13 s on 16 vCPUs (AMD EPYC).", "Our DFT code, r²SCAN single point with band energies, 2 runs (12 atoms): 22 s (64 k-points, bands at 4 k-points) and 36 s (72 k-points, bands at 8 k-points) on 4 vCPUs.", "Our DFT code, HSE06 single point with band energies, 2 runs (12 atoms, 60 k-points): 3.0 min (bands at 1 k-point) and 5.2 min (bands at 5 k-points) on 16 vCPUs (AMD EPYC).", "Our DFT code, HSE06 single point (12 atoms, 60 k-points): 1.9 min on 16 vCPUs (AMD EPYC).", "Our DFT code, r²SCAN DFPT permittivity and Born charges with their ground state (12 atoms, 36 k-points): 4.1 min on 16 vCPUs (AMD EPYC).", "Our DFT code, r²SCAN DFPT Γ-point phonons with their ground state (12 atoms, 36 k-points): 16 min on 16 vCPUs (AMD EPYC).", "pydefect, finite-size charge corrections, 18 runs: 2 to 4 s each on 4 vCPUs (Intel Xeon), summing to 41 s.", "Its runs, timed or not, include those on the perfect crystal, and the semilocal search for the defect's structures."]}}